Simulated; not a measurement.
{"formula": "Ba3Fe3TaSi2O14", "space_group": "P321", "property": "effective masses", "method": {"name": "r²SCAN+U without spin–orbit coupling or phonons, as the bare bands' conductivity masses, averaged over each edge's carriers at 300 K", "program": "The DFT code and BoltzTraP2 26.3.1"}, "notes": ["A carrier's mass is the harmonic mean over directions.", "The distance to the next band is the least at one k-point, among the states within 0.1 eV of the edge.", "The masses are averaged over magnetic domains.", "A density-of-states mass is that of one band with both spins which would hold as many carriers.", "The moments are held in their order, which a real crystal may have lost at 300 K. Another order, even of nearly the same energy, can halve or double a heavy mass.", "These masses can depend strongly on the U, and with the same U two codes differed by a quarter in one of our tests. Real carriers in such a crystal may hop as small polarons, which are left out.", "The remaining notes are on the crystal's structure and ground state.", "In our tests on oxides, the gap in r²SCAN with a U missed measured ones by 0.5 eV on average, and was about as often too wide as too narrow.", "r²SCAN+U can choose the wrong magnetic order, or give one to a crystal that really has none."], "caution": "Some of these results are doubtful; see the notes after them.", "structure": {"cell": {"a": 8.58, "c": 5.248}, "sites": [["Ba", "3e", 0.4321, 0, 0], ["Fe", "3f", 0.7477, 0, 0.5], ["Ta", "1a", 0, 0, 0], ["Si", "2d", "1/3", "2/3", 0.5232], ["O", "2d", "1/3", "2/3", 0.2188], ["O", "6g", 0.101, 0.2158, 0.2233], ["O", "6g", 0.177, 0.7017, 0.6474]], "relaxed_in": "r²SCAN+U (U = 2.5 eV on Fe)", "starting_structure": "a calculated one from the Materials Project"}, "values": {"electron_mass_mₑ": 13, "electron_masses_by_direction_mₑ": {"in the ab plane": 15, "along c": 9.8}, "electron_density_of_states_mass_mₑ": 6.2, "effective_density_of_conduction_states_at_300_K_per_cm3": 3.9e+20, "conduction_bottom_at": "M", "distance_to_the_next_conduction_band_of_its_spin_eV": 0.01, "distance_to_the_conduction_bottom_of_the_other_spin_eV": 0.1, "hole_mass_mₑ": 5.4, "hole_masses_by_direction_mₑ": {"in the ab plane": 5.6, "along c": 5.0}, "hole_density_of_states_mass_mₑ": 2.8, "effective_density_of_valence_states_at_300_K_per_cm3": 1.2e+20, "valence_top_at": "L", "distance_to_the_next_valence_band_of_its_spin_eV": 0.07, "distance_to_the_valence_top_of_the_other_spin_eV": 0.23}, "ground_state": {"method": "r²SCAN+U", "program": "dft", "energy_above_hull_meV_per_atom": 0, "magnetic_order": "ferrimagnetic", "kind_of_order_is_decided_in_this_method": false}, "notes_on_the_results": {"notes": ["The remaining notes are on the crystal's structure and ground state.", "The magnetic order is undecided, since most of the net moment is that of Fe spins, alone or in chains or layers, on which the other spins' couplings largely cancel, and no order was obtained that differs only in that these alternate.", "A non-collinear magnetic order, of which none was calculated, is likely to be lower."], "on_the_method": {"known_error": "We have no test on magnets or on bands as narrow as its electrons' and holes', whose masses depend strongly on the functional and the U, and whose real carriers often hop as small polarons."}}, "run_times": {"this_property": ["r²SCAN+U single point with band energies, 4 runs (23 atoms, 144 k-points, spin-polarised): from 88 s (bands at 63 k-points) to 4.9 min (bands at 320 k-points) on 16 vCPUs, summing to 13 min.", "BoltzTraP2, band interpolation and Boltzmann transport (23 atoms, 19 bands, 301 irreducible k-points): 7 s on 4 vCPUs (Intel Xeon).", "Together these used 3.6 vCPU-hours."]}}